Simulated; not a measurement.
{"what": "The least recoil energy that knocks O off a surface, as in sputtering and in the ion step of plasma atomic layer etching", "surface": "fluorinated monoclinic HfO₂(001), with 7.6 bridging F per nm²", "kick": "It's given to the O atom, 50° from the outward normal, towards one azimuth that was drawn at random from those with no atom straight ahead.", "series": "Other records change the material, its ending, the modifier, its coverage, the kicked atoms or the angle.", "method": "Born–Oppenheimer molecular dynamics in plane-wave PAW DFT, with r²SCAN in VASP, a cutoff of 400 eV and no dipole correction. It has Γ alone, Gaussian smearing of 0.08 eV, whose free energy it follows, and the PAW files F, Hf_pv and O.", "search": "The kicked atoms are given one common velocity, and the rest start still, at 0 K. Velocity Verlet moves them on VASP's forces, with no thermostat and a time step that keeps each move under about 0.1 Å. As bonds stretch, the electrons are solved again from spin-polarised starts, and a lower state is taken. A trial near the threshold then goes back to about where that state became the lower. The energy that it still gains is added to the outward motion of the kicked atoms and their ligands. A trial ends once the leading atom has turned back, or has come clear, with whatever it carries, by 2.5 Å more than the covalent radii's sum and at least 4 Å, or by 0.8 Å less once it's over the whole slab and pulled by under 0.2 eV/Å. One that does neither in 1.6 ps or 700 steps, or that nears the slab's next image, counts as not leaving. One that is clear counts as leaving if it has energy to spare. That is its kinetic energy along the normal, less the binding that remains and the numerical drift of the total energy, of which a hot molecule, or one with atoms that weren't kicked, is charged only its rise's share. The binding comes from the slab and the fragment calculated apart, each neutral and as it stands. Kicks are tried until one that takes it off and one that doesn't lie within 6%. That assumes that a stronger kick never does less, which can fail where the atom runs into others or can take them with it. Where that seemed likely, a weaker kick was tried too.", "limits": "This is one site and one direction, and counts only the first flight. What leaves is taken to be neutral, and the electrons stay in their lowest state that was found. Their total spin is free to change, which a real flight may be too quick for, and would then cost more. There are no vibrations, which would spread the threshold, and no spin–orbit coupling, which would lower it for a heavy open-shell atom. It isn't the ion energy at which sputtering begins, since an ion passes on only part of its energy, and that has to be turned outwards.", "check_against_measurements": "Three thresholds in r²SCAN were checked against electron-beam damage. A threshold's largest part is the energy to free an atom, which was checked by 24 elements' cohesive energies, without zero-point or spin–orbit terms. In r²SCAN those are a mean of 0.36 eV (6%) off, and the differences between elements 0.51 eV (25%), of which 94% have the right sign. The three thresholds meet the marks that were set beforehand, and those differences miss theirs, of 20%. Neither check has a surface of this sort, so it's unchecked.", "slab": "Hf₃₂F₁₆O₅₆, over 106 Å². The slab was cut from the bulk crystal, with 4 trilayers, of which the lowest is held. Water was split on it, at places that were sought with the learned potential PET-MAD and ranked in r²SCAN+rVV10, and each OH was then replaced by F. Its back has the same ending, which is held too. A form in which half of the F have changed places with O is lower by about 0.01 eV for each F. A search found a rearranged form of the unmodified surface that r²SCAN+rVV10 puts 0.20 eV a cell lower, which wasn't used. Its lattice is r²SCAN+rVV10's, from our DFT code. Its free atoms were relaxed in r²SCAN in VASP, to a largest force of 0.04 eV/Å.", "threshold_in_r²SCAN": {"eV": 16.0, "between_eV": [15.87, 16.74], "found": "where the spare energy vanishes, by interpolation", "the_O_leaves_just_above_it_as": "O", "ratio_to_the_frozen_removal_energy": 1.64, "note": "After a kick of 15.87 eV, O comes clear, but too slowly along the normal to get away. It then still has 4.4 eV of sideways motion, and wasn't followed further, so it might bounce off, and a kick under this threshold remove it in the end."}, "the_kicked_atoms": {"about": "In r²SCAN, before the kick. Bonds are judged by distance, up to 1.25 times the covalent radii's sum, but none is counted between a compound's cations, and only one for an H on a non-metal. Bader's charges scatter by about 0.1 e between like atoms.", "kicked_mass_Da": 16.0, "depth_of_the_O_under_the_highest_atom_Å": 0.21, "bonds_to_the_rest_Å": {"O–Hf": [1.92, 1.95]}, "Bader_charges_e": {"the_kicked_O": -1.17, "mean_of_the_atoms_that_hold_it": {"Hf": 2.65}}, "the_slab's_gap_on_these_k_points_eV": 4.82}, "frozen_removal_energy": {"about": "The energy to take the kicked atoms far away with every atom frozen, theirs and the slab's, as single points on the r²SCAN structure. The slab and the free atoms are each neutral, and each the lowest that a few starting spins led to. The other methods start from r²SCAN's electronic states, and only rVV10 has long-range dispersion. Nothing relaxes, so it's more than a desorption energy.", "eV": {"r²SCAN": 9.79, "r²SCAN+rVV10": 9.86, "PBEsol": 10.14, "RPBE": 9.17, "HSE06": 9.47}, "the_methods": "agree that it costs energy", "spread_eV": 0.97, "spread_%_of_r²SCAN's": 9.9, "moments_in_r²SCAN_μB": {"free O": 2, "the slab that is left": 0.0}}, "trials_in_r²SCAN": [{"kick_eV": 15.87, "outcome": "O comes clear, but would fall back", "after_fs": 84, "steps_calculated": 84, "highest_rise_Å": 3.17, "kinetic_energy_along_the_normal_eV": 0.37, "binding_that_remains_eV": 0.34, "spare_eV": -0.06, "gained_by_changes_of_spin_state_eV": 0.01, "drift_of_the_total_energy_%_of_the_kick": 0.6}, {"kick_eV": 16.74, "outcome": "O leaves", "after_fs": 72, "steps_calculated": 81, "highest_rise_Å": 3.25, "kinetic_energy_along_the_normal_eV": 0.67, "binding_that_remains_eV": 0.32, "spare_eV": 0.23, "gained_by_changes_of_spin_state_eV": 0.03, "drift_of_the_total_energy_%_of_the_kick": 0.7}, {"kick_eV": 18.97, "outcome": "O leaves", "after_fs": 54, "steps_calculated": 71, "highest_rise_Å": 3.21, "kinetic_energy_along_the_normal_eV": 1.49, "binding_that_remains_eV": 0.37, "spare_eV": 1.04, "gained_by_changes_of_spin_state_eV": 0.04, "drift_of_the_total_energy_%_of_the_kick": 0.5}, {"kick_eV": 21.79, "outcome": "O leaves", "after_fs": 39, "steps_calculated": 58, "highest_rise_Å": 2.87, "kinetic_energy_along_the_normal_eV": 2.67, "binding_that_remains_eV": 0.49, "spare_eV": 2.15, "drift_of_the_total_energy_%_of_the_kick": 0.2}], "the_slowest_flight_that_left": {"about": "In r²SCAN, after the kick of 16.74 eV. The rise, the kinetic energy and the pull are along the normal, for the centre of mass of the kicked atoms with any ligands that hung on them, less any that have broken away. Their moment is that within the PAW spheres, which hold only part of it.", "columns": ["fs", "rise_Å", "kinetic_energy_eV", "the_cell's_potential_energy_eV", "pull_back_eV_per_Å", "moment_μB"], "rows": [[5.84, 0.52, 6.14, 2.17, 2.36, 0.0], [12.24, 1.03, 4.12, 4.87, 5.32, 0.0], [20.28, 1.52, 2.27, 7.14, 3.1, 0.8], [32.16, 2.03, 1.09, 9.2, 1.36, 1.04], [47.57, 2.53, 0.76, 10.25, 0.27, 1.22], [63.66, 3.01, 0.7, 10.37, 0.08, 1.3]], "hardest_pull_eV_per_Å": 5.32, "at_a_rise_of_Å": 1.03, "as_O_comes_clear": {"angle_from_the_normal_deg": 70, "kinetic_energy_of_its_sideways_motion_eV": 5.12, "kinetic_energy_of_the_slab_eV": 0.7, "largest_move_of_an_atom_of_the_slab_Å": 0.3}}, "least_energy_of_a_particle_that_could_give_the_kick": {"about": "By the kinematics of one elastic head-on collision, from the r²SCAN threshold. They hold only for one direct hit from behind the atom, as by an electron that has crossed a thin foil, and aren't thresholds for a plasma's ions.", "an_ion_eV": {"He": 25.1, "Ne": 16.3, "Ar": 19.6, "Kr": 29.8, "Xe": 41.4}, "an_electron_keV": 106.0}, "tests_of_the_method": {"The frozen removal energy in r²SCAN on a shifted 2×2 mesh": {"eV": 9.81, "difference_eV": 0.02, "difference_%": 0.2}}, "structure": {"about": "In Å, with atoms counted from 0.", "cell": [[10.179, 0.0, 0.0], [0.0, 10.368, 0.0], [0.0, 0.0, 24.4]], "symbols": ["F", "F", "F", "F", "O", "O", "O", "O", "F", "F", "F", "F", "Hf", "Hf", "Hf", "Hf", "Hf", "Hf", "Hf", "Hf", "O", "O", "O", "O", "O", "O", "O", "O", "O", "O", "O", "O", "O", "O", "O", "O", "Hf", "Hf", "Hf", "Hf", "Hf", "Hf", "Hf", "Hf", "O", "O", "O", "O", "O", "O", "O", "O", "O", "O", "O", "O", "O", "O", "O", "O", "Hf", "Hf", "Hf", "Hf", "Hf", "Hf", "Hf", "Hf", "O", "O", "O", "O", "O", "O", "O", "O", "O", "O", "O", "O", "O", "O", "O", "O", "Hf", "Hf", "Hf", "Hf", "Hf", "Hf", "Hf", "Hf", "F", "F", "F", "F", "O", "O", "O", "O", "F", "F", "F", "F"], "positions": [[4.031, 1.17, 2.0], [4.032, 6.354, 2.0], [9.121, 1.17, 2.0], [9.121, 6.354, 2.0], [4.256, 8.927, 2.235], [9.346, 8.927, 2.235], [4.256, 3.742, 2.235], [9.346, 3.743, 2.235], [6.488, 6.151, 2.609], [6.487, 0.966, 2.609], [1.398, 0.966, 2.609], [1.398, 6.151, 2.609], [8.123, 10.096, 3.149], [8.124, 4.912, 3.149], [3.034, 10.096, 3.149], [3.034, 4.912, 3.149], [0.0, 7.572, 3.374], [0.001, 2.387, 3.374], [5.09, 7.572, 3.374], [5.09, 2.387, 3.374], [6.765, 3.53, 3.748], [1.676, 8.714, 3.748], [1.676, 3.53, 3.748], [6.765, 8.714, 3.748], [8.695, 6.424, 4.466], [3.606, 1.24, 4.466], [8.695, 1.24, 4.466], [3.606, 6.424, 4.466], [9.116, 9.081, 4.772], [4.026, 9.08, 4.772], [9.116, 3.896, 4.772], [4.026, 3.896, 4.772], [5.937, 6.788, 5.261], [5.937, 1.603, 5.261], [0.847, 6.788, 5.261], [0.847, 1.603, 5.261], [2.455, 2.775, 5.661], [2.455, 7.959, 5.66], [7.545, 2.775, 5.66], [7.545, 7.959, 5.66], [9.798, 5.414, 6.113], [9.798, 0.23, 6.113], [4.709, 5.414, 6.113], [4.709, 0.23, 6.113], [1.268, 4.217, 6.449], [6.357, 4.217, 6.449], [1.268, 9.401, 6.449], [6.357, 9.401, 6.449], [8.232, 6.509, 7.042], [8.232, 1.325, 7.043], [3.143, 6.509, 7.043], [3.143, 1.325, 7.043], [3.614, 3.846, 7.347], [3.614, 9.03, 7.347], [8.704, 3.846, 7.347], [8.704, 9.03, 7.347], [0.397, 0.952, 7.949], [5.487, 0.952, 7.949], [5.487, 6.136, 7.949], [0.397, 6.136, 7.949], [2.049, 4.94, 8.28], [2.049, 10.124, 8.28], [7.139, 4.939, 8.28], [7.139, 10.124, 8.28], [9.386, 7.585, 8.732], [9.386, 2.401, 8.732], [4.297, 7.585, 8.732], [4.297, 2.401, 8.732], [0.824, 8.743, 9.12], [0.824, 3.559, 9.12], [5.914, 8.743, 9.12], [5.913, 3.559, 9.12], [2.722, 6.458, 9.623], [7.812, 6.458, 9.623], [2.722, 1.273, 9.623], [7.812, 1.274, 9.623], [3.157, 9.112, 9.92], [8.246, 3.928, 9.92], [3.157, 3.928, 9.92], [8.246, 9.112, 9.92], [5.063, 1.662, 10.661], [10.152, 1.663, 10.661], [10.153, 6.847, 10.661], [5.063, 6.847, 10.661], [6.748, 7.967, 11.01], [6.748, 2.783, 11.01], [1.659, 7.967, 11.01], [1.658, 2.783, 11.01], [3.708, 0.272, 11.246], [3.708, 5.456, 11.246], [8.798, 0.272, 11.246], [8.797, 5.456, 11.246], [0.27, 4.223, 11.743], [5.36, 9.408, 11.744], [0.27, 9.407, 11.743], [5.36, 4.223, 11.743], [2.487, 6.626, 12.159], [7.577, 6.626, 12.158], [2.487, 1.442, 12.158], [7.577, 1.441, 12.158], [7.804, 9.194, 12.373], [7.804, 4.01, 12.373], [2.715, 9.194, 12.372], [2.714, 4.01, 12.373]], "held_atoms": [0, 1, 2, 3, 4, 5, 6, 7, 8, 9, 10, 11, 12, 13, 14, 15, 16, 17, 18, 19, 20, 21, 22, 23, 24, 25, 26, 27], "kicked_atoms": [98], "direction_of_the_kick": [0.734, -0.218, 0.643], "moves_of_over_0.2_Å_by_the_end_of_the_trial_at_16.74_eV": {"Hf 88": [0.15, 0.03, 0.19], "O 98": [5.92, -1.91, 3.25], "F 102": [-0.11, 0.26, 0.12], "F 103": [0.08, -0.21, 0.0]}}, "run_times": ["r²SCAN relaxation in VASP (104 atoms): 489 s on 32 vCPUs (AMD EPYC).", "single point in VASP (r²SCAN), 8 runs (103 to 104 atoms): 113 to 1,087 s each on 32 vCPUs (AMD EPYC, Intel Xeon).", "single points of a free atom or molecule in VASP, in several spin states (r²SCAN) (1 atoms): 37 s on 16 vCPUs (AMD EPYC).", "a leg of a r²SCAN trajectory in VASP, 14 runs (104 atoms): 2,646 to 5,985 s each on 32 vCPUs (AMD EPYC, Intel Xeon).", "single points in VASP (r²SCAN, r²SCAN+rVV10, PBEsol, RPBE), 2 runs (103 to 104 atoms): 178 to 193 s each on 32 vCPUs (AMD EPYC).", "single points of a free atom or molecule in VASP, in several spin states (r²SCAN, r²SCAN+rVV10, PBEsol, RPBE) (1 atoms): 45 s on 16 vCPUs (AMD EPYC).", "r²SCAN single point in VASP, with Bader's charges by critic2 (104 atoms): 116 s on 32 vCPUs (AMD EPYC).", "single points in VASP (r²SCAN, HSE06), 2 runs (103 to 104 atoms): 668 to 737 s each on 32 vCPUs (AMD EPYC).", "single points of a free atom or molecule in VASP, in several spin states (r²SCAN, HSE06) (1 atoms): 55 s on 16 vCPUs (AMD EPYC)."]}